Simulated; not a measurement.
{"formula": "Cs3La2DyS6", "space_group": "C2/m", "property": "refractive index and optical absorption", "method": {"name": "r²SCAN+rVV10 by independent particles, moved to HSE06's gap, without excitons, local fields, phonons or spin–orbit coupling", "program": "our DFT code", "known_error": "We have no test with 4f electrons held in the core, and in our tests on 54 other crystals with direct gaps over 1.2 eV, it missed the refractive index measured below the gap by 3% on average."}, "notes": ["The 4f electrons of Dy are held in the core, so every transition from or to them is missing, and the real crystal can absorb light below these onsets. r²SCAN+rVV10 misplaces the f levels of La, so the transitions from or to them are unreliable.", "The onsets share the error of HSE06's gap. In our tests on six semiconductors with 4f electrons in the core, HSE06's gap was narrower than the measured one, mostly an edge of absorption, by 0.35 eV on average and by up to 0.6.", "Coordinates of k are in the reciprocal axes of the conventional cell.", "The remaining notes are on the crystal's structure and ground state.", "Dy is calculated as trivalent, with its 4f electrons held in the core, so their moment and levels are left out. Its PAW file is pslibrary's, regenerated with an added f projector that was set by agreement with VASP.", "The gap in r²SCAN+rVV10 is usually too narrow, but the 4f levels that are left out, above all Pr's and Tb's, can really lie inside a wide gap, and make the real one narrower still."], "structure": {"cell": {"a": 7.316, "b": 12.671, "c": 8.392, "beta": 106.89}, "sites": [["Cs", "2a", 0, 0, 0], ["Cs", "4g", 0, 0.3316, 0], ["La", "4h", 0, 0.1665, 0.5], ["Dy", "2d", 0, 0.5, 0.5], ["S", "4i", 0.2423, 0, 0.6876], ["S", "8j", 0.2224, 0.3399, 0.6866]], "relaxed_in": "r²SCAN+rVV10", "starting_structure": "a calculated one from the Alexandria database"}, "values": {"refractive_index_at_long_wavelengths": 2.15, "electronic_permittivity": 4.62, "refractive_index_at_589_nm": 2.25, "refractive_index_at_589_nm_by_polarisation": {"perpendicular to the ab plane": 2.19, "along b": 2.28, "along a": 2.28}, "birefringence_at_long_wavelengths": 0.071, "birefringence_at_589_nm": 0.088, "abbe_number": 15, "onset_of_direct_absorption_at_1_per_μm_eV": 3.5, "onset_above_band_gap_eV": 0.29, "onset_of_direct_absorption_at_10_per_μm_eV": 3.7, "direct_absorption_at_589_nm_per_μm": 0, "efficiency_of_an_ideal_solar_cell_0.5_μm_thick_by_direct_absorption_percent": 1.2}, "ground_state": {"method": "r²SCAN+rVV10", "program": "our DFT code", "energy_above_hull_meV_per_atom": 9, "magnetic_order_without_4f_moments": "none"}, "notes_on_the_results": {"notes": ["Every transition is moved up by 0.60 eV, which makes the least direct gap 3.39 eV, as in HSE06. The band gap in HSE06 is 3.22 eV, and without phonons nothing is absorbed between the two.", "The transition across r²SCAN+rVV10's least direct gap, at a point near k = (0.5, 0.39, −0.5), is weak: its Kane energy 2|p|²/m is 0.02 eV, as a mean over polarisations. The first transition at that point whose mean Kane energy is 1 eV or more lies 0.16 eV higher.", "The polarisations' onsets lie close together: their spread, from where one reaches 1 per μm to where all do, is 0.02 eV.", "Up to 10 eV, the mean ε₂, smoothed by 0.1 eV, has peaks of 5.1 at 5.1 eV and 8.5 at 7.7 eV."]}, "run_times": {"this_property": ["Our DFT code, HSE06 single point with band energies (12 atoms, 30 k-points, bands at 7 k-points): 5.0 min on 16 vCPUs (Intel Xeon).", "Our DFT code, r²SCAN+rVV10 single point with independent-particle optics (12 atoms, 48 k-points, 142 bands, k·p interpolation between the k-points): 1.9 min on 4 vCPUs (Intel Xeon).", "Our DFT code, r²SCAN+rVV10 single point with independent-particle optics (12 atoms, 48 k-points, 1 k-point for the optics, 57 empty bands): 49 s on 4 vCPUs (Intel Xeon).", "Together these used 91 vCPU-minutes."]}}